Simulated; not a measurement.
{"formula": "C16H13NO4", "space_group": "P-1", "property": "electric field gradients and quadrupole couplings", "method": {"name": "r²SCAN+rVV10", "program": "dft", "known_error": "In our tests on 74 crystals, 83 quadrupole couplings of various elements lay typically 10% from the measured ones, and within 25% four times in five, though small ones can be far off."}, "notes": ["The gradients are for atoms at rest. Vzz is the tensor's principal value of largest size. A coupling is the size of eQVzz/h, for the isotope's tabulated quadrupole moment Q (Stone, IAEA, INDC(NDS)-0833, 2021). A site's number counts its element's sites in the structure's order.", "Our tests had no ²H, and no ¹⁴N in a molecule. Where water or a CH₃, NH₃ or NH₄ group turns, a measured coupling is an average, and can be far smaller."], "caution": "The crystal's structure or ground state is in some doubt; see the notes after the results.", "values": {"sites": {"C1": {"Vzz_1e21_V_per_m2": 3.26, "asymmetry": 0.14}, "C2": {"Vzz_1e21_V_per_m2": 2.73, "asymmetry": 0.23}, "C3": {"Vzz_1e21_V_per_m2": 2.01, "asymmetry": 0.48}, "C4": {"Vzz_1e21_V_per_m2": 3.27, "asymmetry": 0.12}, "C5": {"Vzz_1e21_V_per_m2": -3.19, "asymmetry": 0.36}, "C6": {"Vzz_1e21_V_per_m2": 3.09, "asymmetry": 0.25}, "C7": {"Vzz_1e21_V_per_m2": 4.29, "asymmetry": 0.19}, "C8": {"Vzz_1e21_V_per_m2": 4.94, "asymmetry": 0.06}, "C9": {"Vzz_1e21_V_per_m2": 3.2, "asymmetry": 0.27}, "C10": {"Vzz_1e21_V_per_m2": -3.14, "asymmetry": 0.66}, "C11": {"Vzz_1e21_V_per_m2": 2.28, "asymmetry": 0.47}, "C12": {"Vzz_1e21_V_per_m2": 3.37, "asymmetry": 0.12}, "C13": {"Vzz_1e21_V_per_m2": 3.24, "asymmetry": 0.13}, "C14": {"Vzz_1e21_V_per_m2": 2.98, "asymmetry": 0.12}, "C15": {"Vzz_1e21_V_per_m2": 3.61, "asymmetry": 0.03}, "C16": {"Vzz_1e21_V_per_m2": 2.96, "asymmetry": 0.11}, "H1": {"Vzz_1e21_V_per_m2": 2.81, "asymmetry": 0.04, "isotope": "2H", "quadrupole_coupling_size_MHz": 0.194, "highest_NQR_line_MHz": 0.148}, "H2": {"Vzz_1e21_V_per_m2": 2.8, "asymmetry": 0.04, "isotope": "2H", "quadrupole_coupling_size_MHz": 0.193, "highest_NQR_line_MHz": 0.147}, "H3": {"Vzz_1e21_V_per_m2": 2.87, "asymmetry": 0.11, "isotope": "2H", "quadrupole_coupling_size_MHz": 0.199, "highest_NQR_line_MHz": 0.154}, "H4": {"Vzz_1e21_V_per_m2": 2.89, "asymmetry": 0.06, "isotope": "2H", "quadrupole_coupling_size_MHz": 0.2, "highest_NQR_line_MHz": 0.153}, "H5": {"Vzz_1e21_V_per_m2": 2.75, "asymmetry": 0.1, "isotope": "2H", "quadrupole_coupling_size_MHz": 0.19, "highest_NQR_line_MHz": 0.147}, "H6": {"Vzz_1e21_V_per_m2": 2.75, "asymmetry": 0.08, "isotope": "2H", "quadrupole_coupling_size_MHz": 0.19, "highest_NQR_line_MHz": 0.146}, "H7": {"Vzz_1e21_V_per_m2": 2.89, "asymmetry": 0.05, "isotope": "2H", "quadrupole_coupling_size_MHz": 0.2, "highest_NQR_line_MHz": 0.152}, "H8": {"Vzz_1e21_V_per_m2": 2.88, "asymmetry": 0.06, "isotope": "2H", "quadrupole_coupling_size_MHz": 0.199, "highest_NQR_line_MHz": 0.152}, "H9": {"Vzz_1e21_V_per_m2": 2.67, "asymmetry": 0.1, "isotope": "2H", "quadrupole_coupling_size_MHz": 0.185, "highest_NQR_line_MHz": 0.143}, "H10": {"Vzz_1e21_V_per_m2": 2.88, "asymmetry": 0.06, "isotope": "2H", "quadrupole_coupling_size_MHz": 0.199, "highest_NQR_line_MHz": 0.152}, "H11": {"Vzz_1e21_V_per_m2": 2.91, "asymmetry": 0.06, "isotope": "2H", "quadrupole_coupling_size_MHz": 0.201, "highest_NQR_line_MHz": 0.154}, "H12": {"Vzz_1e21_V_per_m2": 2.82, "asymmetry": 0.05, "isotope": "2H", "quadrupole_coupling_size_MHz": 0.195, "highest_NQR_line_MHz": 0.149}, "H13": {"Vzz_1e21_V_per_m2": 2.85, "asymmetry": 0.05, "isotope": "2H", "quadrupole_coupling_size_MHz": 0.197, "highest_NQR_line_MHz": 0.15}, "O1": {"Vzz_1e21_V_per_m2": 17.5, "asymmetry": 0.76, "isotope": "17O", "quadrupole_coupling_size_MHz": 10.8, "highest_NQR_line_MHz": 2.98}, "O2": {"Vzz_1e21_V_per_m2": -17.5, "asymmetry": 0.19, "isotope": "17O", "quadrupole_coupling_size_MHz": 10.8, "highest_NQR_line_MHz": 3.23}, "O3": {"Vzz_1e21_V_per_m2": -22.4, "asymmetry": 0.62, "isotope": "17O", "quadrupole_coupling_size_MHz": 13.9, "highest_NQR_line_MHz": 3.9}, "O4": {"Vzz_1e21_V_per_m2": -22.2, "asymmetry": 0.67, "isotope": "17O", "quadrupole_coupling_size_MHz": 13.7, "highest_NQR_line_MHz": 3.84}, "N": {"Vzz_1e21_V_per_m2": -2.56, "asymmetry": 0.17, "Vzz_axis": "at 61° to its shortest bond (to O)", "isotope": "14N", "quadrupole_coupling_size_MHz": 1.26, "highest_NQR_line_MHz": 1.0}}}, "structure": {"cell": {"a": 8.189, "b": 8.58, "c": 9.185, "alpha": 95.38, "beta": 98.32, "gamma": 101.57}, "sites": [["C", "2i", 0.0219, 0.4452, 0.294], ["C", "2i", 0.0245, 0.5996, 0.2529], ["C", "2i", 0.0765, 0.3019, 0.6807], ["C", "2i", 0.1204, 0.3474, 0.2378], ["C", "2i", 0.12, 0.168, 0.7256], ["C", "2i", 0.1311, 0.6532, 0.153], ["C", "2i", 0.1843, 0.059, 0.6223], ["C", "2i", 0.1858, 0.0227, 0.9257], ["C", "2i", 0.2241, 0.3999, 0.1371], ["C", "2i", 0.2263, 0.5526, 0.0978], ["C", "2i", 0.3082, 0.1248, 0.5301], ["C", "2i", 0.3143, 0.032, 0.3981], ["C", "2i", 0.426, 0.2697, 0.5757], ["C", "2i", 0.4331, 0.0852, 0.3108], ["C", "2i", 0.4495, 0.7704, 0.6432], ["C", "2i", 0.4518, 0.6797, 0.5103], ["H", "2i", 0.0598, 0.5995, 0.629], ["H", "2i", 0.1157, 0.23, 0.2735], ["H", "2i", 0.1174, 0.336, 0.579], ["H", "2i", 0.1386, 0.7704, 0.1176], ["H", "2i", 0.1644, 1.0315, 0.0401], ["H", "2i", 0.1546, 0.8979, 0.8761], ["H", "2i", 0.2249, 0.918, 0.3675], ["H", "2i", 0.3037, 0.3276, 0.0925], ["H", "2i", 0.318, 0.0753, 0.9223], ["H", "2i", 0.3589, 0.5688, 0.4732], ["H", "2i", 0.3561, 0.73, 0.7114], ["H", "2i", 0.4239, 0.3409, 0.6792], ["H", "2i", 0.4371, 0.0135, 0.2081], ["O", "2i", 0.0764, 0.1127, 0.8507], ["O", "2i", 0.1278, 0.9142, 0.6148], ["O", "2i", 0.3652, 0.5108, 0.9016], ["O", "2i", 0.3851, 0.7561, -0.0032], ["N", "2i", 0.3333, 0.6104, 0.9915]], "relaxed_in": "r²SCAN+rVV10", "starting_structure": "a measured one from the Crystallography Open Database"}, "ground_state": {"method": "r²SCAN+rVV10", "program": "dft", "energy_above_hull_meV_per_atom": 333, "magnetic_order": "none"}, "notes_on_the_results": {"notes": ["By Löwdin's projections, N's p orbital along the axis of Vzz holds 1.13 electrons, and the two across it 1.06 each on average. These counts move charge from anions to cations, so they compare only between sites with like neighbours, and to about 0.03 electron. In our tests an imbalance of under 0.2 electron followed the gradient poorly.", "The remaining notes are on the crystal's structure and ground state.", "Its volume ends 8% smaller than in the measured structure from which it began. The calculation leaves out thermal and zero-point expansion.", "In our tests on crystals of molecules, so narrow a gap in r²SCAN+rVV10 was typically 25 to 40% narrower than HSE06's, which may itself be too narrow."]}, "run_times": {"this_property": ["r²SCAN+rVV10 single point with electric field gradients (68 atoms, 75 k-points): 30 s on 16 vCPUs (AMD EPYC).", "r²SCAN+rVV10 single point (68 atoms, 75 k-points): 79 s on 16 vCPUs (Intel Xeon).", "Together these used 29 vCPU-minutes."]}}